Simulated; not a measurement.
{"formula": "Pd13In3", "space_group": "Amm2", "property": "orbital make-up of the electronic states", "method": {"name": "r²SCAN, with Löwdin's projections of the states", "program": "our DFT code", "known_error": "In our tests on 61 crystals, our DFT code and VASP agreed within 0.05 eV on a centre and 1 point on a share nine times in ten, but another choice of orbitals often changes a share by 10 to 60% of itself, and typically moves a centre by 0.1 eV, or by 0.3 for an early metal's d and 0.7 for a metal's p."}, "notes": ["Our DFT code projects the states on free atoms' orbitals, made orthogonal by Löwdin's method, and our own script averages over energy, so counts and shares are approximate.", "A shell's centre is the mean energy of the middle 80% of its filled states, over all its element's atoms, and its marks are the means around their 10% and 90% points. Its count includes its share of the bonds, so a formally empty shell has one too.", "Energies are from the Fermi level, and states are counted down to −12 eV, or −17 for In 5s and In 5p. A shell may have gaps between its marks, so its centre is a mean and needn't be a level. Weight in a distant band can pull a mark far out, and the centre too.", "Densities of states are of both spins, and are converged to about 5%, except beside narrow peaks and in dips. Those at the Fermi level are averaged over about 0.1 eV, so beside a steep edge they take in its tail.", "The rest of the states lies in shells that aren't named, such as most elements' outer s, or in no orbital, as between the atoms. Most metals' empty p shells aren't projected on, so their neighbours' counts and shares take in part of that weight.", "These states are calculated without spin–orbit coupling, which would split In 5p."], "structure": {"cell": {"a": 8.144, "b": 7.598, "c": 8.142}, "sites": [["Pd", "2a", 0, 0, 0], ["Pd", "2a", 0, 0, 0.4926], ["Pd", "2b", 0.5, 0, 0.0019], ["Pd", "4c", 0.25, 0, 0.2373], ["Pd", "4d", 0, 0.2463, 0.2454], ["Pd", "4e", 0.5, 0.2291, 0.7339], ["Pd", "8f", 0.2507, 0.2429, 0.4957], ["In", "2b", 0.5, 0, 0.4596], ["In", "4c", 0.2378, 0, 0.757]], "relaxed_in": "r²SCAN", "starting_structure": "a calculated one from the Alexandria database"}, "values": {"filled_shells": {"Pd 4d": {"electrons_per_atom": 9.3, "centre_eV": -2.47, "lower_mark_eV": -4.4, "upper_mark_eV": -0.6}, "In 5s": {"electrons_per_atom": 1.0, "centre_eV": -6.42, "lower_mark_eV": -8.1, "upper_mark_eV": -1.9}, "In 5p": {"electrons_per_atom": 1.9, "centre_eV": -3.65, "lower_mark_eV": -5.9, "upper_mark_eV": -1.1}}, "states_at_the_fermi_level_per_eV_per_atom": 0.55, "mean_states_per_eV_per_atom_in_ranges_from_the_fermi_level": {"−1.5 to 0 eV": 1.51, "−0.3 to 0 eV": 0.9, "0 to 0.3 eV": 0.46, "0 to 1.5 eV": 0.33}, "shares_at_the_fermi_level_percent": {"Pd 4d": 78, "In 5p": 7, "In 5s": 4, "the rest": 10}, "states_at_the_fermi_level_per_eV_per_atom_of_its_element": {"Pd 4d": 0.52, "In 5s": 0.11, "In 5p": 0.22}}, "ground_state": {"method": "r²SCAN", "program": "our DFT code", "energy_above_hull_meV_per_atom": 35, "magnetic_order": "none"}, "notes_on_the_results": {"notes": ["Within 1.5 eV of the Fermi level the density of states, per eV and atom and averaged over about 0.1 eV, is highest (1.93) at the lower end of that range. Within 1.5 eV of the Fermi level it is lowest (0.22) at +1.10 eV."]}, "run_times": {"this_property": ["Our DFT code, r²SCAN single point with density of states (16 atoms, 245 k-points, 1,152-point k-mesh for the density of states): 95 s on 16 vCPUs (AMD EPYC)."]}}